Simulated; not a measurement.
{"material": "amorphous La₄₃Zr₃₈Hf₁₉ oxide", "family": "amorphous high-κ oxides", "design": {"base": "La", "second": "Zr", "second_percent": 38, "third": "Hf", "third_percent": 19, "fourth": null, "fourth_percent": 0, "nitrogen": 0}, "nominal_atomic_percent": {"Hf": 6.82, "La": 15.44, "O": 64.09, "Zr": 13.64}, "method": "One cell of this glass, which learned potentials quenched from the melt and DFT then relaxed. One cell's values scatter about the glass's. Springs kept the hot anions from pairing. So fast a quench leaves more disorder than a real glass has, and the composition may really crystallise or unmix. VASP then calculated the cells in r²SCAN+rVV10 at one k-point, without spin. A cell counts as relaxed if no force is over 0.15 eV/Å. A learned potential proposes how the ions follow a strain or a field, and directions in which it slides are pinned. That can leave one cell's modulus a fifth too high. The moduli are Voigt's averages, an upper bound. Neighbours are counted within 1.32 times the cation's usual distance to its three nearest anions, and their means are over the cations. The mean bond length averages each kind of bond's median. The formation energy is from the elements' crystals and molecules, whose runs had their own cutoff and k-meshes, with no correction. The electrons' responses are plain r²SCAN's. The spectrum is of independent electrons on a finer mesh, with the empty bands raised by HSE06's shift. Tauc's line is fitted where α is 30,000 to 200,000 per cm, and no gap is given where it ends well below the cells' lowest transitions. The index is at 633 nm, from ε∞ in a finite field, with that spectrum's dispersion.", "check_against_measurements": {"summary": "Against measurements on dense films and bulk glasses of oxides and oxynitrides, this method's mean error, and its root-mean-square error in a change, were: density 1% low and 5% (45 cases); Young's modulus 18% low and 21% (29 cases); index 1% high and 3% (34 cases); dielectric constant κ 3% low and 37% (76 cases); Tauc gap 13% low and 23% (31 cases, and 1 with no value). Over amorphous materials of all sorts, they were 1% high and 2% for 50 bond lengths, and 1% high and 13% for 53 coordination numbers. No formation energy or thermal conductivity was compared.", "properties": {"density": {"bar": "met", "least_change_taken_as_resolved": "12%"}, "Young's modulus": {"bar": "missed, with an error in a change of 21% (23% among films), against a bar of 11% and 64% for predicting no change", "least_change_taken_as_resolved": "26%"}, "refractive index": {"bar": "missed, with an error in a change of 4.1% among films, against a bar of 3.5% and 19% for predicting no change", "least_change_taken_as_resolved": "7%"}, "dielectric constant κ": {"bar": "missed, with an error in a change of 37% (45% among films), against a bar of 15% and 90% for predicting no change", "least_change_taken_as_resolved": "57%"}, "Tauc gap": {"bar": "missed, with an error in a change of 23%, against a bar of 9% and 39% for predicting no change", "least_change_taken_as_resolved": "26%"}, "mean bond length": {"bar": "missed, with an error in a change of 2.7% among films, against a bar of 2% and 22% for predicting no change", "least_change_taken_as_resolved": "4%"}, "mean coordination number": {"bar": "missed, with an error in a change of 13% (15% among films), against a bar of 10% and 69% for predicting no change", "least_change_taken_as_resolved": "17%"}}}, "known_limit": "In the comparison with measurements, five of nine films with much La or Zr had a calculated κ of 1.6 to 1.8 times the measured one, though two of LaLuO₃ had a third too little. So a rise in κ that comes from adding either may not be real.", "atoms_in_the_cell": {"Hf": 7, "La": 16, "O": 66, "Zr": 14}, "density_g_per_cm3": 6.526, "youngs_modulus_gpa": 108.911, "mean_coordination": 6.595, "mean_bond_length_angstrom": 2.294, "formation_energy_ev_per_atom": -3.733, "bulk_modulus_gpa": 109.98, "shear_modulus_gpa": 40.792, "failures": [], "structure_from_the_learned_potential": {"cubic_cell_side_angstrom": 11.438, "positions_angstrom": {"Hf": [[4.062, 0.782, 3.716], [6.798, 1.287, 5.95], [7.327, 5.047, 6.515], [0.936, 2.144, 10.246], [0.764, 0.034, 5.533], [5.489, 10.557, 8.331], [7.266, 6.669, 3.783]], "La": [[8.889, 3.155, 3.74], [5.665, 6.455, 0.79], [1.043, 0.805, 1.97], [1.104, 6.036, 9.234], [0.671, 4.749, 1.434], [6.703, 2.823, 9.401], [8.579, 6.315, 9.492], [9.281, 10.54, 3.441], [4.885, 6.67, 8.608], [3.989, 0.132, 11.244], [3.708, 9.267, 5.629], [0.828, 7.957, 3.373], [11.039, 9.771, 11.118], [4.786, 4.067, 4.159], [3.489, 2.175, 7.424], [9.155, 11.18, 8.435]], "O": [[6.787, 10.813, 6.63], [4.688, 8.818, 0.731], [1.894, 10.202, 0.532], [3.699, 6.476, 10.618], [9.03, 2.139, 9.708], [5.614, 1.206, 8.042], [4.273, 11.189, 1.995], [9.11, 8.244, 10.91], [3.773, 9.618, 9.61], [2.76, 6.914, 7.629], [8.801, 10.934, 10.79], [11.205, 2.588, 0.433], [3.648, 10.903, 7.393], [4.184, 3.673, 9.22], [7.769, 8.482, 4.55], [5.272, 2.265, 11.318], [1.679, 1.822, 5.997], [6.881, 4.532, 11.248], [11.121, 3.3, 2.958], [6.044, 6.014, 5.3], [11.338, 0.973, 4.042], [5.378, 8.665, 7.251], [1.449, 8.367, 9.893], [9.263, 9.501, 6.719], [1.708, 4.262, 10.699], [5.589, 7.578, 3.006], [4.796, 1.682, 5.418], [1.745, 4.85, 4.122], [2.77, 7.434, 4.675], [2.523, 2.029, 0.219], [10.82, 6.22, 2.613], [7.783, 6.977, 7.331], [0.075, 7.152, 5.501], [5.191, 10.477, 4.245], [6.51, 4.895, 8.317], [6.844, 4.635, 2.898], [10.555, 3.486, 5.642], [2.418, 11.015, 4.318], [0.85, 5.006, 6.967], [6.925, 3.363, 5.494], [1.806, 7.217, 1.3], [10.575, 5.929, 11.192], [10.319, 0.104, 1.578], [10.493, 8.841, 1.942], [7.425, 9.539, 8.739], [2.516, 2.174, 3.34], [1.478, 9.737, 6.706], [7.274, 9.877, 1.563], [8.207, 2.311, 1.438], [0.179, 3.122, 8.723], [10.583, 6.954, 7.938], [8.082, 0.985, 4.433], [8.212, 1.825, 7.304], [11.184, 0.54, 10.395], [9.165, 4.593, 7.608], [7.91, 6.842, 1.851], [6.014, 10.962, 10.278], [11.239, 9.839, 8.613], [2.193, 0.716, 9.264], [6.595, 7.482, 10.313], [4.464, 4.461, 1.385], [3.69, 4.42, 6.198], [11.112, 9.784, 4.824], [8.762, 5.57, 4.973], [10.801, 0.779, 6.959], [5.375, 2.186, 2.861]], "Zr": [[2.806, 8.309, 11.424], [9.523, 1.396, 0.109], [7.385, 8.768, 6.56], [6.371, 3.219, 1.36], [2.349, 5.875, 5.91], [11.068, 8.744, 6.837], [2.057, 10.199, 8.663], [10.129, 2.631, 7.506], [9.726, 7.125, 1.206], [0.961, 3.05, 4.499], [5.55, 9.552, 2.448], [10.477, 5.596, 6.287], [7.336, 9.457, 10.866], [3.647, 3.721, 11.106]]}}, "structure_relaxed_by_dft": {"cubic_cell_side_angstrom": 11.389, "positions_angstrom": {"Hf": [[4.008, 0.783, 3.725], [6.75, 1.256, 5.921], [7.309, 4.981, 6.443], [0.926, 2.205, 10.232], [0.683, 0.054, 5.504], [5.442, 10.495, 8.324], [7.227, 6.613, 3.729]], "La": [[8.927, 2.998, 3.734], [5.628, 6.416, 0.79], [0.999, 0.926, 2.03], [1.039, 6.009, 9.334], [0.965, 4.808, 1.631], [6.684, 2.782, 9.369], [8.506, 6.285, 9.448], [9.147, 10.422, 3.391], [4.787, 6.471, 8.508], [3.961, 0.154, 11.233], [3.668, 9.278, 5.63], [0.862, 8.097, 3.338], [10.981, 9.752, 11.091], [4.642, 4.063, 4.091], [3.484, 2.206, 7.407], [9.072, 11.079, 8.349]], "O": [[6.772, 10.734, 6.646], [4.737, 8.825, 0.681], [1.879, 10.151, 0.578], [3.65, 6.432, 10.555], [9.067, 2.223, 9.64], [5.567, 1.19, 8.026], [4.233, 11.123, 2.023], [9.06, 8.21, 10.866], [3.704, 9.637, 9.589], [2.608, 6.832, 7.587], [8.735, 10.911, 10.717], [11.16, 2.57, 0.498], [3.609, 10.887, 7.378], [4.16, 3.752, 9.154], [7.71, 8.448, 4.498], [5.231, 2.259, 11.264], [1.706, 1.766, 6.0], [6.768, 4.505, 11.181], [11.193, 3.414, 3.05], [6.032, 5.994, 5.271], [11.187, 1.069, 4.079], [5.306, 8.581, 7.241], [1.41, 8.342, 9.889], [9.209, 9.343, 6.716], [1.706, 4.256, 10.736], [5.559, 7.53, 2.957], [4.763, 1.688, 5.408], [2.081, 4.775, 3.953], [2.81, 7.472, 4.578], [2.508, 2.045, 0.248], [10.893, 6.256, 2.626], [7.766, 6.905, 7.288], [0.2, 7.074, 5.457], [5.179, 10.451, 4.273], [6.502, 4.805, 8.243], [6.729, 4.649, 2.843], [10.331, 3.347, 5.628], [2.315, 10.935, 4.241], [0.854, 4.648, 6.348], [6.957, 3.293, 5.43], [1.891, 7.213, 1.339], [10.609, 5.96, 11.072], [10.243, 0.122, 1.578], [10.44, 8.811, 1.908], [7.346, 9.436, 8.723], [2.516, 2.189, 3.407], [1.456, 9.727, 6.677], [7.273, 9.833, 1.604], [8.166, 2.307, 1.407], [0.248, 3.254, 8.686], [10.629, 6.817, 7.846], [8.02, 0.893, 4.409], [8.146, 1.77, 7.309], [11.149, 0.567, 10.32], [9.14, 4.583, 7.557], [7.928, 6.754, 1.814], [5.987, 10.928, 10.243], [11.173, 9.776, 8.568], [2.201, 0.814, 9.231], [6.545, 7.41, 10.252], [4.349, 4.46, 1.421], [3.735, 4.516, 6.224], [11.012, 9.734, 4.818], [8.74, 5.553, 4.893], [10.773, 0.79, 7.001], [5.331, 2.149, 2.837]], "Zr": [[2.819, 8.318, 11.365], [9.492, 1.393, 0.1], [7.306, 8.68, 6.52], [6.342, 3.19, 1.391], [2.342, 5.919, 5.788], [11.044, 8.65, 6.816], [1.999, 10.244, 8.633], [10.048, 2.625, 7.589], [9.755, 7.048, 1.186], [0.972, 3.154, 4.671], [5.533, 9.513, 2.464], [10.415, 5.519, 6.153], [7.278, 9.386, 10.828], [3.66, 3.728, 11.058]]}}, "run_times": ["melt and quench on the learned potential PET-MAD-S 1.6 (with VASP's single points, to correct its pressure), 6 runs (103 atoms): 6,460 to 9,721 s each on 4 vCPUs (AMD EPYC).", "r²SCAN+rVV10 relaxation in VASP, 6 runs (103 atoms): 462 to 1,492 s each on 16 vCPUs (AMD EPYC, Intel Xeon).", "r²SCAN response to a field in VASP, 4 runs (103 atoms): 4,055 to 5,670 s each on 16 vCPUs (AMD EPYC, Intel Xeon).", "r²SCAN+rVV10 force constants in VASP, 4 runs (103 atoms): 994 to 3,638 s each on 16 vCPUs (AMD EPYC, Intel Xeon).", "r²SCAN+rVV10 elastic constants in VASP, 6 runs (103 atoms): 1,569 to 6,300 s each on 16 vCPUs (AMD EPYC, Intel Xeon).", "HSE06 levels in VASP, 4 runs (103 atoms): 456 to 866 s each on 16 vCPUs (AMD EPYC, Intel Xeon).", "r²SCAN optical spectrum in VASP, 4 runs (103 atoms): 1,088 to 2,100 s each on 16 vCPUs (AMD EPYC).", "a step, with no result: 3,537 s on 16 vCPUs (Intel Xeon)."]}